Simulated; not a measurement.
{"formula": "LaZn2Al2", "space_group": "I4/mmm", "property": "orbital make-up of the electronic states", "method": {"name": "r²SCAN, with Löwdin's projections of the states", "program": "our DFT code", "known_error": "In our tests on 61 crystals, our DFT code and VASP agreed within 0.05 eV on a centre and 1 point on a share nine times in ten, but another choice of orbitals often changes a share by 10 to 60% of itself, and typically moves a centre by 0.1 eV, or by 0.3 for an early metal's d and 0.7 for a metal's p."}, "notes": ["Our DFT code projects the states on free atoms' orbitals, made orthogonal by Löwdin's method, and our own script averages over energy, so counts and shares are approximate.", "A shell's centre is the mean energy of the middle 80% of its filled states, over all its element's atoms, and its marks are the means around their 10% and 90% points. Its count includes its share of the bonds, so a formally empty shell has one too.", "In our tests against measurement (in arXiv:1505.05245 and arXiv:2007.11150), r²SCAN put the d states of Zn and Cd 1.6 to 3.2 eV too high.", "Energies are from the Fermi level, and states are counted down to −12 eV, or −17 for La 5d, Zn 3d and Al 3p. A shell may have gaps between its marks, so its centre is a mean and needn't be a level. Weight in a distant band can pull a mark far out, and the centre too.", "Densities of states are of both spins, and are converged to about 5%, except beside narrow peaks and in dips. Those at the Fermi level are averaged over about 0.1 eV, so beside a steep edge they take in its tail.", "The rest of the states lies in shells that aren't named, such as most elements' outer s, or in no orbital, as between the atoms. Most metals' empty p shells aren't projected on, so their neighbours' counts and shares take in part of that weight.", "The d shell of La is wide enough to take in part of the neighbours' states, so its weight in the filled states and at the Fermi level can be too high.", "The f shell of La is empty in the free atom, so its count is mixed in from other states, and its weight in the filled states and at the Fermi level depends much on the projection."], "values": {"filled_shells": {"La 5d": {"electrons_per_atom": 2.6, "centre_eV": -2.02, "lower_mark_eV": -6.1, "upper_mark_eV": -0.3}, "La 4f": {"electrons_per_atom": 0.1, "centre_eV": -1.62, "lower_mark_eV": -5.0, "upper_mark_eV": -0.2}, "Zn 3d": {"electrons_per_atom": 9.9, "centre_eV": -7.52, "lower_mark_eV": -7.9, "upper_mark_eV": -7.2}, "Al 3p": {"electrons_per_atom": 2.6, "centre_eV": -2.94, "lower_mark_eV": -7.2, "upper_mark_eV": -0.7}}, "states_at_the_fermi_level_per_eV_per_atom": 0.3, "mean_states_per_eV_per_atom_in_ranges_from_the_fermi_level": {"−1.5 to 0 eV": 0.51, "−0.3 to 0 eV": 0.35, "0 to 0.3 eV": 0.23, "0 to 1.5 eV": 0.35}, "shares_at_the_fermi_level_percent": {"La 5d": 45, "Al 3p": 29, "La 4f": 4, "Zn 3d": 2, "the rest": 20}, "states_at_the_fermi_level_per_eV_per_atom_of_its_element": {"La 5d": 0.67, "La 4f": 0.062, "Zn 3d": 0.011, "Al 3p": 0.22}}, "structure": {"cell": {"a": 4.244, "c": 10.961}, "sites": [["La", "2a", 0, 0, 0], ["Zn", "4e", 0, 0, 0.3866], ["Al", "4d", 0, 0.5, 0.25]], "relaxed_in": "r²SCAN", "starting_structure": "a measured one from the Crystallography Open Database"}, "ground_state": {"method": "r²SCAN", "program": "our DFT code", "energy_above_hull_meV_per_atom": 0, "magnetic_order": "none"}, "notes_on_the_results": {"notes": ["Within 1.5 eV of the Fermi level the density of states, per eV and atom and averaged over about 0.1 eV, is highest (0.68) at −1.15 eV. It stays above half of that from −2.63 to −0.12 eV. Within 1.5 eV of the Fermi level it is lowest (0.18) at +0.25 eV."]}, "run_times": {"this_property": ["Our DFT code, r²SCAN single point with density of states (5 atoms, 9×9×9 k-mesh, 17×17×17 k-mesh for the density of states): 21 s on 4 vCPUs (AMD EPYC)."]}}